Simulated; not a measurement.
{"formula": "ScRhZn4", "space_group": "F-43m", "property": "electric field gradients and quadrupole couplings", "method": {"name": "r²SCAN", "program": "dft", "known_error": "In our tests on 74 crystals, 83 quadrupole couplings of various elements lay typically 10% from the measured ones, and within 25% four times in five, though small ones can be far off."}, "notes": ["The gradients are for atoms at rest. Vzz is the tensor's principal value of largest size. A coupling is the size of eQVzz/h, for the isotope's tabulated quadrupole moment Q (Stone, IAEA, INDC(NDS)-0833, 2021).", "The remaining notes are on the crystal's structure and ground state.", "In an intermetallic compound, boride, carbide or silicide of a transition metal, the gap in r²SCAN can be too wide as well as too narrow."], "values": {"sites": {"Sc": {"Vzz_1e21_V_per_m2": 0.0}, "Rh": {"Vzz_1e21_V_per_m2": 0.0}, "Zn": {"Vzz_1e21_V_per_m2": -1.47, "asymmetry": 0.0, "Vzz_axis": "along ⟨111⟩", "isotope": "67Zn", "quadrupole_coupling_size_MHz": 4.33, "highest_NQR_line_MHz": 1.3}}}, "structure": {"cell": {"a": 7.007}, "sites": [["Sc", "4a", 0, 0, 0], ["Rh", "4c", 0.25, 0.25, 0.25], ["Zn", "16e", 0.6243, 0.6243, 0.6243]], "relaxed_in": "r²SCAN", "starting_structure": "a calculated one from the Alexandria database"}, "ground_state": {"method": "r²SCAN", "program": "dft", "energy_above_hull_meV_per_atom": 0, "magnetic_order": "none"}, "notes_on_the_results": {"notes": ["Among the atoms of Zn, Vzz lies along 4 different directions."]}, "run_times": {"this_property": ["r²SCAN single point with electric field gradients (6 atoms, 432 k-points): 10 s on 4 vCPUs (AMD EPYC)."]}}